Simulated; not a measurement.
{"formula": "LiLa2NpS6", "space_group": "P2_1/c", "property": "altermagnetism and spin splitting", "method": {"name": "r²SCAN", "program": "dft", "known_error": "Its classing of a given order agreed with a second analysis for all 137 antiferromagnets in our tests, so it is as sure as the calculated order and structure."}, "notes": ["These values belong to the calculated collinear order, which may well not be the real one, and another order would have others.", "The values leave out spin–orbit coupling.", "The remaining notes are on the crystal's structure and ground state.", "A partly filled 5f shell has several states in r²SCAN, and a calculation can end in one that is up to 0.1 eV per atom above the lowest, with another gap and another ranking of the magnetic orders.", "The moments on neptunium are the spins alone, without the orbital moment, which opposes the spin and is usually as large or larger. The real moments on neptunium, and their order, may be quite different, or they may vanish.", "r²SCAN puts the filled 5f levels of neptunium too high and the empty ones too low, so the real gap may be much wider than r²SCAN's.", "r²SCAN can choose the wrong magnetic order, or give one to a crystal that really has none."], "caution": "Some of these results are doubtful; see the notes after them.", "values": {"is_altermagnet": false, "largest_spin_moment_within_a_sphere_μB": 2.31, "best_other_order_less_best_altermagnet_meV_per_magnetic_atom": -0.9}, "structure": {"cell": {"a": 6.699, "b": 7.345, "c": 11.487, "beta": 123.41}, "sites": [["Li", "2a", 0, 0, 0], ["La", "4e", 0.211, 0.0937, 0.7464], ["Np", "2d", 0.5, 0, 0.5], ["S", "4e", 0.1257, 0.1814, 0.4432], ["S", "4e", 0.2574, 0.6925, 0.437], ["S", "4e", 0.3758, 0.0393, 0.2471]], "relaxed_in": "r²SCAN", "starting_structure": "a calculated one from the Alexandria database"}, "ground_state": {"method": "r²SCAN", "program": "dft", "energy_above_hull_meV_per_atom": 85, "magnetic_order": "antiferromagnetic", "kind_of_order_is_decided_in_this_method": false}, "notes_on_the_results": {"notes": ["In the calculated order, spins are parallel out to 6.70 Å, and opposed in half of the Np–Np pairs at 6.82 Å and in half at 7.00 Å. The real crystal's pattern can be another.", "It isn't an altermagnet, since a translation takes one spin's atoms to the other's, which makes the two spins' bands the same at every k-point. Of the orders that were searched, the best altermagnet lies within 1 meV per Np of it, which is too close to rank. That compares the best order of each sort on the structure and k-points of the search's rougher runs, and so leaves out what each gains by relaxing.", "The remaining notes are on the crystal's structure and ground state.", "The magnetic order is undecided, since the lowest states are too close to rank with confidence.", "The gap depends on the order: in r²SCAN and on the same k-points, another state, with a net moment of 2.0 μB per formula unit, has a gap that is 0.18 eV narrower."]}}